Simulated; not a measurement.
{"formula": "Rb2GeS3", "space_group": "C2/m", "property": "point defect", "of": {"defect": "Cl on S's site", "site": ["S", "4i", 0.3873, 0, 0.5949]}, "method": {"name": "HSE06 supercell at one k-point, with the atoms held where r²SCAN+rVV10 left them after a search in PBEsol, and corrected for its size", "program": "VASP 6.6.1, with our DFT code for the band gap and the permittivities, and pydefect 0.10.1 for the correction"}, "notes": ["Only the nearest neighbours are listed, so longer bonds may be left out.", "The remaining notes are on the crystal's structure and ground state.", "The gap in r²SCAN+rVV10 is typically 20 to 30% too narrow, by our tests."], "caution": "Some of these results are doubtful; see the notes after them.", "values": {"host_band_gap_eV": 3.39, "stable_charges": [1, -1], "further_charges_may_be_stable": true, "transition_levels": [{"charges": "+1/-1", "above_valence_band_eV": 2.24, "below_conduction_band_eV": 1.15}]}, "structure": {"cell": {"a": 13.328, "b": 6.864, "c": 9.581, "beta": 124.89}, "sites": [["Rb", "4i", 0.082, 0, 0.3626], ["Rb", "4i", 0.3059, 0, 0.1844], ["Ge", "4i", 0.3804, 0, 0.8144], ["S", "4g", 0, 0.2552, 0], ["S", "4i", 0.2035, 0, 0.7739], ["S", "4i", 0.3873, 0, 0.5949]], "relaxed_in": "r²SCAN+rVV10", "starting_structure": "a measured one from the Crystallography Open Database"}, "ground_state": {"method": "r²SCAN+rVV10", "program": "our DFT code", "energy_above_hull_meV_per_atom": 0, "magnetic_order": "none"}, "notes_on_the_results": {"notes": ["Charges from +1 to −1 were calculated, in a supercell of 48 atoms whose images lie 11.8 Å apart. There, at one mean-value k-point, away from Γ, VASP relaxed twelve defect structures with PBEsol, and then, with r²SCAN+rVV10, the best at each charge that the defect held. A relaxation stops, often at its first step in the second functional, once it is predicted to gain under 4 meV more in the first or 8 meV in the second, and that gain is counted. One that runs out of steps may have up to 50 meV left. The size correction (after Kumagai and Oba) uses a static permittivity of 6.2 to 7.6 by axis. Of three sites it is on the one that is lowest at a charge of +1, by 0.04 and 0.57 eV in PBEsol. Its other charges were started only there, and on another site its levels may differ.", "VASP then ran HSE06 on three of the defect's structures and on the perfect cell, with the atoms held. Those are the states that were stable in r²SCAN or might become so, and the hybrid hasn't tested any other charge. The valence-band top is the perfect cell's highest level, moved by r²SCAN's step from its k-point to the true top, and the gap of 3.4 eV is HSE06's by our DFT code.", "As the Fermi level rises through the gap, the defect's charge goes from +1 to −1. (+1/−1) lies 2.24 eV above the valence-band top and 1.15 eV below the conduction-band bottom. It takes more than one electron at once, but there the charge 0 lies 0.03 eV higher, so near that a negative U isn't shown.", "Counting from the valence-band top, the study from r²SCAN+rVV10's energies, in the same gap, has (+1/0) at 2.08 eV; (0/−1) at 2.18 eV.", "At a charge of +1, it has 1 Ge at 2.29 Å, where S had 1 Ge at 2.16 Å. At a charge of −1, it has 5 Rb at 3.00 to 3.57 Å and 1 Ge at 3.08 Å, where S had 1 Ge at 2.16 Å and 4 Rb at 3.34 to 3.45 Å, and lies 0.9 Å off the site.", "HSE06 often makes so wide a gap too narrow, by a few tenths of an eV or, in the widest, by over 2 eV, so levels may lie further from one edge or both than is given, and one just inside the true gap may be missed.", "The remaining notes are on the crystal's structure and ground state.", "Learned potentials relaxed some other structures of this formula and put them higher, and DFT didn't calculate them, so one may still be lower."], "on_the_method": {"known_error": "Twenty donors' levels were 0.13 eV from measured ones on average, but the eight deeper than 0.1 eV were 0.3 off and the worst 1.2."}}, "run_times": {"this_property": ["Our DFT code, r²SCAN single point, 2 runs (12 atoms): 7 s (30 k-points) and 13 s (108 k-points) on 4 vCPUs (AMD EPYC).", "Our DFT code, r²SCAN single point with band energies (12 atoms, 30 k-points, bands at 69 k-points): 7 s on 16 vCPUs (AMD EPYC).", "Our DFT code, r²SCAN single point with band energies (12 atoms, 30 k-points, bands at 11 k-points): 9 s on 4 vCPUs (AMD EPYC).", "Our DFT code, HSE06 single point with band energies (12 atoms, 30 k-points, bands at 2 k-points): 1.7 min on 16 vCPUs (Intel Xeon).", "Our DFT code, r²SCAN single point with band energies (12 atoms, 60 k-points, bands at 4 k-points): 12 s on 4 vCPUs (Intel Xeon).", "Our DFT code, r²SCAN DFPT Γ-point phonons, permittivity and Born charges with their ground state (12 atoms, 45 k-points, further k-points of its own for the field's response): 37 s on 16 vCPUs (Intel Xeon).", "pydefect, finite-size charge corrections, 13 runs: 2 to 3 s each on 4 vCPUs (AMD EPYC), summing to 28 s.", "Its runs, timed or not, include those on the perfect crystal, and the semilocal search for the defect's structures."]}}